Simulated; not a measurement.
{"series": "Ta adatoms on monolayer MoS₂, under strain", "what_changes": "the biaxial strain", "about": "These values are gathered from the members' own records, and the series may have further members that aren't given here. A pair of members is compared in the methods that have both. The methods disagree on it if two put it in opposite orders, each by more than any stated margin, and it's otherwise too close to tell if one is within that margin. Signs are counted likewise. A percentage is null where the mean size is within the margin. Agreement between methods doesn't show that they're right.", "quantities": [{"quantity": "adsorption energy, in eV", "methods_and_checks": ["Plane-wave PAW in the DFT code. Sites and paths were searched on a learned potential that was corrected to each member's first method, and were converged in every semilocal one, while any hybrid's values are single points. An adsorption energy is from the clean slab and the free atom, and is negative where the atom binds. Against 26 measured adsorption energies of metal atoms, nearly all on metals, r²SCAN+rVV10's median error is 26% (0.53 eV; always guessing the measured median gives 15%), and it binds too strongly in 21. That misses our mark of 10%."], "members": [{"member": "no strain", "note": "Its own record lists a doubt, and the adatom is only metastable on the surface. A rearranged structure has an adsorption energy of -5.38 eV in r²SCAN+rVV10.", "r²SCAN+rVV10": -3.084, "rev-vdW-DF2": -3.133, "PBEsol": -3.667, "HSE06+D3(BJ)": -3.047}, {"member": "1.5% of biaxial tension", "note": "Its own record lists a doubt, and the adatom is only metastable on the surface. A rearranged structure has an adsorption energy of -5.34 eV in r²SCAN+rVV10.", "r²SCAN+rVV10": -3.685, "rev-vdW-DF2": -3.692, "PBEsol": -4.239, "HSE06+D3(BJ)": -3.958}, {"member": "3% of biaxial tension", "note": "Its own record lists a doubt, and the adatom is only metastable on the surface. A rearranged structure has an adsorption energy of -5.36 eV in r²SCAN+rVV10.", "r²SCAN+rVV10": -4.15, "rev-vdW-DF2": -4.11, "PBEsol": -4.65, "HSE06+D3(BJ)": -4.462}], "agreement": {"margin": 0.02, "all methods": {"on_each_member's_sign": {"agree": 3, "disagree": 0}, "on_each_pair's_order": {"agree": 3, "disagree": 0}}, "rev-vdW-DF2 against r²SCAN+rVV10": {"on_each_member's_sign": {"agree": 3, "disagree": 0}, "on_each_pair's_order": {"agree": 3, "disagree": 0}, "mean_difference": -0.00533, "mean_absolute_difference_as_percent_of_the_mean_size": 0.9, "mean_absolute_difference_in_changes_between_members_as_percent_of_their_mean_size": 8.3}, "PBEsol against r²SCAN+rVV10": {"on_each_member's_sign": {"agree": 3, "disagree": 0}, "on_each_pair's_order": {"agree": 3, "disagree": 0}, "mean_difference": -0.546, "mean_absolute_difference_as_percent_of_the_mean_size": 15.0, "mean_absolute_difference_in_changes_between_members_as_percent_of_their_mean_size": 7.8}, "HSE06+D3(BJ) against r²SCAN+rVV10": {"on_each_member's_sign": {"agree": 3, "disagree": 0}, "on_each_pair's_order": {"agree": 3, "disagree": 0}, "mean_difference": -0.183, "mean_absolute_difference_as_percent_of_the_mean_size": 5.7, "mean_absolute_difference_in_changes_between_members_as_percent_of_their_mean_size": 32.7}}}]}